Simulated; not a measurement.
{"formula": "TlScSe4", "space_group": "P4/nbm", "property": "orbital make-up of the electronic states", "method": {"name": "r²SCAN+rVV10, with Löwdin's projections of the states", "program": "our DFT code", "known_error": "In our tests on 61 crystals, our DFT code and VASP agreed within 0.05 eV on a centre and 1 point on a share nine times in ten, but another choice of orbitals often changes a share by 10 to 60% of itself, and typically moves a centre by 0.1 eV, or by 0.3 for an early metal's d and 0.7 for a metal's p."}, "notes": ["Our DFT code projects the states on free atoms' orbitals, made orthogonal by Löwdin's method, and our own script averages over energy, so counts and shares are approximate.", "A shell's centre is the mean energy of the middle 80% of its filled states, over all its element's atoms, and its marks are the means around their 10% and 90% points. Its count includes its share of the bonds, so a formally empty shell has one too.", "Energies are from the valence-band top, and states are counted down to −17 eV. A shell may have gaps between its marks, so its centre is a mean and needn't be a level. Weight in a distant band can pull a mark far out, and the centre too.", "The shares of the highest filled and the lowest empty state are means over any states that are degenerate with them. Those within 0.3 eV can differ, since a flatter band nearby can outweigh that state.", "The rest of the states lies in shells that aren't named, such as most elements' outer s, or in no orbital, as between the atoms. Most metals' empty p shells aren't projected on, so their neighbours' counts and shares take in part of that weight.", "The d shell of Sc is wide enough to take in part of the neighbours' states, so its weight in the filled states can be too high.", "These states are calculated without spin–orbit coupling, which would split Se 4p and Tl 6p."], "caution": "The crystal's structure or ground state is in some doubt; see the notes after the results.", "values": {"filled_shells": {"Tl 6s": {"electrons_per_atom": 1.9, "centre_eV": -5.33, "lower_mark_eV": -7.0, "upper_mark_eV": -2.0}, "Tl 6p": {"electrons_per_atom": 0.9, "centre_eV": null, "lower_mark_eV": null, "upper_mark_eV": -2.1}, "Sc 3d": {"electrons_per_atom": 1.7, "centre_eV": -3.08, "lower_mark_eV": null, "upper_mark_eV": -1.2}, "Se 4p": {"electrons_per_atom": 4.4, "centre_eV": -3.66, "lower_mark_eV": -6.7, "upper_mark_eV": -1.6}}, "shares_within_0.3_eV_of_the_valence_band_top_percent": {"Se 4p": 80, "Sc 3d": 18, "the rest": 1}, "shares_within_0.3_eV_of_the_conduction_band_bottom_percent": {"Se 4p": 48, "Sc 3d": 34, "Tl 6p": 4, "the rest": 13}, "shares_of_the_highest_filled_state_percent": {"Se 4p": 80, "Sc 3d": 19}, "shares_of_the_lowest_empty_state_percent": {"Se 4p": 44, "Sc 3d": 34, "Tl 6p": 5, "the rest": 16}}, "structure": {"origin_choice": 2, "cell": {"a": 6.052, "c": 8.103}, "sites": [["Tl", "2a", 0.25, 0.25, 0], ["Sc", "2b", 0.25, 0.25, 0.5], ["Se", "8m", 0.11, 0.89, 0.3008]], "relaxed_in": "r²SCAN+rVV10", "starting_structure": "a calculated one, made by putting other elements into a structure from the Materials Project or the Crystallography Open Database and relaxing it with the learned potential PET-OMat"}, "ground_state": {"method": "r²SCAN+rVV10", "program": "our DFT code", "energy_above_hull_meV_per_atom": 38, "magnetic_order": "none"}, "notes_on_the_results": {"notes": ["Part of Tl 6p lies far down, among the s bands, which pull its lower mark down to −14.7 eV, and can pull its centre too, which comes out at −5.48 eV, so neither is given as a value.", "Part of Sc 3d lies far down, among the s bands, which pull its lower mark down to −9.4 eV, so that isn't given as a value.", "The remaining notes are on the crystal's structure and ground state.", "In r²SCAN+rVV10, a gap as narrow as this crystal's is often half the real one, or less."]}, "run_times": {"this_property": ["Our DFT code, r²SCAN+rVV10 single point with density of states (12 atoms, 100 k-points, 567-point k-mesh for the density of states): 25 s on 16 vCPUs (Intel Xeon)."]}}